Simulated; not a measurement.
{"formula": "Sr2CuZnO2Se2", "space_group": "P3m1", "property": "phonon spectrum", "method": {"name": "harmonic phonons by finite displacements in r²SCAN", "program": "The DFT code for the forces and phonopy 4.13 for the interpolation, with our own scripts for the force constants and sums", "known_error": "In our tests on crystals that r²SCAN makes magnetic metals, the highest optical frequency at Γ, without any longitudinal shift, was typically 4% from the measured one and at worst 19% (12 crystals), but it gave a stable ferromagnet (hcp Co) a large imaginary mode in two programs."}, "notes": ["The force constants are from frozen waves at 4 distinct wavevectors, on a superlattice that is at least 8 Å across. The softest waves were calculated again with more k-points.", "The electrons are smeared by 0.15 eV, which weakens any anomaly that comes from the Fermi surface.", "On a superlattice under 10 Å across the displacements may be off by 5% or more, since it has few of the long waves on which they rest.", "The sums over the modes are given whether or not the crystal survives to each temperature, and leave out anharmonicity, thermal expansion, the electrons' part and the spins' part.", "The k-points can move a metal's low modes far: in our tests a denser mesh raised one by half in one metal, and made a large imaginary one real in another.", "The spectrum is that of this magnetic state, and weak moments that the real metal lacks could hide an instability.", "An instability that the Fermi surface causes between the calculated wavevectors could be missed, as could a weak one to a uniform strain.", "The Debye temperature is that of a Debye spectrum with the same mean frequency, and can lie far from the usual one, which rests on the sound waves.", "The dispersion's lines are in the reciprocal axes of the conventional cell, and run from Γ up to the wave that doubles the primitive cell. A point with * is interpolated, which is least sure for the lowest branches, and can make a real mode imaginary. On a superlattice under 10 Å across, a low mode with * can be off by half or more, as one was in our test of HfVGe.", "The remaining notes are on the crystal's structure and ground state.", "r²SCAN binds monovalent Cu in oxides too weakly against divalent Cu and the metal, by about 0.1 eV for each Cu atom in our test against measurement. So it makes Cu₂O unstable against CuO and Cu, though the real one is stable."], "caution": "The crystal's structure or ground state is in some doubt; see the notes after the results.", "structure": {"cell": {"a": 4.001, "c": 11.68}, "sites": [["Sr", "1a", 0, 0, 0], ["Sr", "1b", "1/3", "2/3", 0.4915], ["Cu", "1c", "2/3", "1/3", 0.219], ["Zn", "1c", "2/3", "1/3", 0.7139], ["O", "1c", "2/3", "1/3", 0.057], ["O", "1c", "2/3", "1/3", 0.5519], ["Se", "1a", 0, 0, 0.2851], ["Se", "1b", "1/3", "2/3", 0.7942]], "relaxed_in": "r²SCAN", "starting_structure": "a calculated one from the Open Quantum Materials Database"}, "values": {"has_imaginary_modes": false, "highest_frequency_cm-1": 573, "optical_frequencies_at_gamma_cm-1": [52, 52, 68, 68, 87, 87, 95, 122, 136, 169, 169, 171, 171, 178, 204, 333, 333, 338, 338, 507, 573], "frequencies_at_zone_boundary_cm-1": {"A": [31, 31, 33, 33, 56, 58, 74, 74, 85, 85, 124, 150, 169, 169, 171, 171, 173, 204, 333, 333, 338, 338, 503, 573], "M": [62, 69, 72, 78, 96, 97, 103, 112, 116, 130, 155, 167, 171, 175, 175, 186, 196, 219, 322, 323, 374, 388, 450, 518], "L": [65, 66, 71, 80, 96, 96, 104, 112, 116, 130, 155, 167, 167, 175, 178, 188, 196, 219, 322, 323, 374, 388, 450, 518]}, "dispersion_cm-1": {"(ζ, 0, 0)": {"ζ = 0": [0, 0, 0, 52, 52, 68, 68, 87, 87, 95, 122, 136, 169, 169, 171, 171, 178, 204, 333, 333, 338, 338, 507, 573], "ζ = 1/8*": [23, 27, 54, 55, 62, 73, 79, 90, 96, 112, 124, 134, 169, 170, 172, 175, 177, 202, 332, 336, 342, 344, 500, 564], "ζ = 1/4*": [49, 49, 58, 68, 84, 86, 92, 98, 116, 133, 138, 145, 167, 168, 173, 179, 182, 203, 328, 330, 358, 362, 482, 542], "ζ = 3/8*": [60, 65, 69, 73, 92, 92, 98, 108, 119, 140, 149, 165, 168, 170, 175, 184, 190, 213, 324, 325, 370, 381, 460, 524], "ζ = 1/2": [62, 69, 72, 78, 96, 97, 103, 112, 116, 130, 155, 167, 171, 175, 175, 186, 196, 219, 322, 323, 374, 388, 450, 518]}, "(ζ, ζ, 0)": {"ζ = 0": [0, 0, 0, 52, 52, 68, 68, 87, 87, 95, 122, 136, 169, 169, 171, 171, 178, 204, 333, 333, 338, 338, 507, 573], "ζ = 1/6*": [56, 61, 68, 70, 84, 93, 97, 110, 115, 135, 140, 149, 165, 170, 177, 180, 181, 204, 331, 331, 360, 365, 475, 536], "ζ = 1/4*": [64, 76, 84, 89, 93, 96, 111, 123, 129, 139, 150, 164, 165, 174, 178, 185, 189, 212, 335, 339, 364, 372, 448, 517], "ζ = 1/3*": [63, 78, 92, 95, 97, 104, 109, 117, 144, 147, 160, 163, 168, 172, 177, 185, 193, 211, 347, 354, 356, 361, 438, 512], "ζ = 1/2": [62, 69, 72, 78, 96, 97, 103, 112, 116, 130, 155, 167, 171, 175, 175, 186, 196, 219, 322, 323, 374, 388, 450, 518]}, "(0, 0, ζ)": {"ζ = 0": [0, 0, 0, 52, 52, 68, 68, 87, 87, 95, 122, 136, 169, 169, 171, 171, 178, 204, 333, 333, 338, 338, 507, 573], "ζ = 1/8*": [8, 8, 15, 50, 50, 69, 69, 87, 87, 91, 123, 138, 169, 169, 171, 171, 177, 204, 333, 333, 338, 338, 506, 573], "ζ = 1/4*": [17, 17, 29, 45, 45, 71, 71, 82, 86, 86, 124, 143, 169, 169, 171, 171, 175, 204, 333, 333, 338, 338, 505, 573], "ζ = 3/8*": [24, 24, 39, 39, 43, 70, 73, 73, 86, 86, 124, 148, 169, 169, 171, 171, 174, 204, 333, 333, 338, 338, 503, 573], "ζ = 1/2": [31, 31, 33, 33, 56, 58, 74, 74, 85, 85, 124, 150, 169, 169, 171, 171, 173, 204, 333, 333, 338, 338, 503, 573]}}, "density_of_states": {"bin_width_cm-1": 40, "percent_of_modes": [1, 15, 20, 12, 23, 4, 0, 0, 11, 6, 0, 3, 3, 2, 0]}, "mean_frequency_cm-1": 195, "mean_frequency_by_element_cm-1": {"Sr": 129, "Cu": 138, "Zn": 155, "O": 369, "Se": 136}, "debye_temperature_of_the_mean_frequency_K": 374, "widest_gap_cm-1": 103, "branch_groups": [{"branches": 18, "range_cm-1": [0, 219], "kinetic_energy_percent": {"Se": 33, "Sr": 32, "Zn": 16, "Cu": 16}}, {"branches": 4, "range_cm-1": [322, 388], "kinetic_energy_percent": {"O": 92}}, {"branches": 2, "range_cm-1": [438, 573], "kinetic_energy_percent": {"O": 87}}], "zero_point_energy_meV_per_atom": 36.3, "vibrational_free_energy_meV_per_atom": {"50 K": 36, "100 K": 32, "200 K": 13, "298 K": -17, "600 K": -148, "1000 K": -381}, "vibrational_entropy_J_per_K_mol_atoms": {"50 K": 4.0, "100 K": 11.8, "200 K": 24.2, "298 K": 32.9, "600 K": 49.4, "1000 K": 62.0}, "isochoric_heat_capacity_J_per_K_mol_atoms": {"50 K": 7.6, "100 K": 14.8, "200 K": 20.6, "298 K": 22.7, "600 K": 24.3, "1000 K": 24.7}, "isochoric_specific_heat_at_298_K_J_per_g_K": 0.367, "mean_on_site_force_constant_N_per_m": {"Sr": 109, "Cu": 98, "Zn": 126, "O": 140, "Se": 97}, "rms_displacement_along_one_axis_at_298_K_Å": {"Sr": 0.102, "Cu": 0.115, "Zn": 0.108, "O": 0.104, "Se": 0.099}, "rms_displacement_along_one_axis_at_0_K_Å": {"Sr": 0.043, "Cu": 0.05, "Zn": 0.047, "O": 0.06, "Se": 0.044}, "rms_displacement_by_axis_at_298_K_Å": {"Sr": {"c": 0.119, "perpendicular to c": 0.092}, "Cu": {"c": 0.106, "perpendicular to c": 0.118}, "Zn": {"c": 0.103, "perpendicular to c": 0.11}, "O": {"c": 0.105, "perpendicular to c": 0.103}, "Se": {"c": 0.106, "perpendicular to c": 0.096}}}, "ground_state": {"method": "r²SCAN", "program": "dft", "energy_above_hull_meV_per_atom": 53, "magnetic_order": "ferromagnetic", "kind_of_order_is_decided_in_this_method": false}, "notes_on_the_results": {"notes": ["The zone's boundary is listed only where a wave doubles the cell. The softest mode there has 33% of its kinetic energy on Sr, 33% on Se and 24% on Zn, and moves the atoms mostly perpendicular to c.", "The forces are those of its calculated ferromagnetic order at 0 K.", "The remaining notes are on the crystal's structure and ground state.", "The magnetic order is undecided, since the lowest states are too close to rank with confidence. DFT often gives a metal weak moments that the real one lacks, so this one's may not be real."]}, "run_times": {"this_property": ["r²SCAN single point, 66 runs (spin-polarised): from 20 s (8 atoms, 576 k-points) to 3.4 min (16 atoms, 648 k-points) on 16 vCPUs (AMD EPYC), summing to 1.7 h.", "phonopy, phonon spectrum and thermal properties from given force constants (8 atoms): 2 s on 4 vCPUs (Intel Xeon).", "phonopy, phonon density of states from given force constants (8 atoms): 1 s on 4 vCPUs (Intel Xeon).", "phonopy, phonon dispersion from given force constants (8 atoms): 1 s on 4 vCPUs (Intel Xeon).", "Together these used 28 vCPU-hours."]}}